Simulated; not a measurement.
{"material": "amorphous SiO₂/largely crystalline HfO₂ with an oxide layer of 75% Nb and 25% Mg", "family": "dipole layers between amorphous silica and largely crystalline hafnia", "design": {"dopant": "Mg", "codopant": "Nb", "share": 75}, "added_cations_1e14_per_cm2": {"Mg": 1.81, "Nb": 5.44}, "method": "Learned potentials made this structure. NEP89 quenched the two films, and PET-MAD relaxed them, and then, with every mass set to 25 u, melted the middle of the stack at 5000 K, held it at 3200 K for 4.5 ps, cooled it to 1400 K in 9 ps and then to 100 K, and relaxed it. r²SCAN at 500 eV (PAW, Γ point, dipole correction) then relaxed it for up to 12 steps, towards 0.12 eV/Å. Atoms tagged 0 stayed where the potentials put them, and those tagged 2 moved as one body. The undoped stacks' and crystalline oxides' values were calculated beforehand in the DFT code, with the same PAW files. A threshold shift is the vacuum step of a blank, which is the same stack with a layer of HfO₂, less this stack's.", "check_against_measurements": "This method missed its check: for six elements, differences between mean shifts were 0.32 V off, where 0.25 was allowed and predicting no change gives 0.44. That supports a large change's direction, and not its size. The other quantities are unchecked. No measured shift was compared for Nb.", "limits": "There is no silicon channel, gate metal or fixed charge, and the layer was put at the interface by hand. The potentials have no explicit long-range electrostatics. PET-MAD's energies favour large dipoles more than r²SCAN's do, so it probably exaggerates differences between layers. The slab's free faces can set its gap. The melt's height is fixed by an assumed volume for each oxide, which the added thickness mostly repeats.", "note": "This is one small glass. Its step scatters from glass to glass by 0.6 to 1.2 V, depending on the layer, so only the mean of many is a prediction. A state's shares are as the DFT code divides it among the atoms, and another division would give other shares.", "zero_of_the_shifts": "The blank only adds HfO₂ to HfO₂, which should shift nothing, yet its vacuum step lies 0.26 ± 0.05 V from that of the stack with no layer, for an unknown cause. So the zero of these shifts is unsure by about that much, and those from the blank were mostly more negative than the measured ones. This layer's mean shift is negative from the blank and positive from the stack with no layer, so the calculation doesn't show which way it moves a threshold.", "threshold_shift_of_all_cells_V": {"mean": -0.23, "standard_error": 0.07, "cells": 128, "mean_from_the_stack_with_no_layer": 0.035}, "r2SCAN": {"vacuum_step_hafnia_less_silica_eV": -2.348, "slab_gap_eV": 3.484, "highest_filled_state_shares": {"Si": 0.01, "O": 0.96, "Hf": 0.01, "Nb": 0.02, "Mg": 0.0}, "lowest_empty_state_shares": {"Si": 0.0, "O": 0.34, "Hf": 0.1, "Nb": 0.56, "Mg": 0.0}, "threshold_shift_V": 0.654, "largest_force_left_eV_per_angstrom": 0.097, "dopants": {"Mg": {"effective_coordination_number": 4.7, "oxygen_bond_angstrom": 2.046, "share_of_its_oxygens_on_Si": 0.12, "share_of_its_oxygens_on_Hf": 0.88}, "Nb": {"effective_coordination_number": 4.79, "oxygen_bond_angstrom": 1.928, "share_of_its_oxygens_on_Si": 0.21, "share_of_its_oxygens_on_Hf": 0.71}}, "Si_O_Si_bridges": 44, "oxygens_on_one_Si": 8, "O_O_bonds": 0}, "structure_from_the_learned_potentials": {"cell_angstrom": [10.5, 10.5, 29.0], "elements": "Si O O O O O Si O O O O O Si Si O Si O O O Si O O O Si O Si Si Si O O Si Si O Si Si Si O O O Si Si O Si O O Si O O O O O Si O Si O O O O Si O Si O Si O O O O O O O O O O O O O O O Hf Hf O O O O O Hf Hf Hf Hf O O O O O O O Hf O Hf Hf O Hf O Hf Hf O O O O O Hf O O O O O O Hf O O O Hf O O Hf Hf O Hf O O Hf O Hf Hf O Hf O O O O O O Hf Hf O O O O O Nb Nb Nb Mg O Nb O O O O O Nb O O O O O O Nb Mg", "tags": "1101111100111111100001001000011101100010000010000010101010100010111001111112221212212121112122112122222122211121121221121211111222122122111222111111111111111111111111111", "positions_angstrom": [[9.946, 2.774, 11.244], [1.837, 4.959, 12.862], [5.498, 1.942, 7.594], [0.363, 7.063, 12.15], [6.486, 3.005, 13.197], [3.645, 7.904, 9.647], [2.511, 6.854, 9.211], [0.904, 0.124, 17.974], [8.62, 5.064, 6.495], [3.021, 6.167, 7.801], [6.032, 1.781, 10.949], [8.401, 6.358, 11.719], [5.016, 8.408, 10.334], [7.02, 2.806, 11.706], [2.904, 7.298, 12.584], [9.354, 7.22, 12.723], [5.337, 7.5, 11.638], [2.45, 4.68, 5.592], [6.457, 4.384, 7.823], [3.416, 8.642, 6.056], [3.221, 0.674, 7.234], [8.242, 5.802, 9.074], [1.993, 8.897, 6.852], [6.089, 3.212, 6.772], [9.24, 6.793, 14.3], [8.752, 9.887, 7.117], [2.376, 6.126, 6.286], [6.188, 8.374, 7.606], [5.011, 3.895, 5.769], [3.786, 1.565, 9.702], [1.784, 6.31, 12.004], [4.627, 0.988, 10.981], [9.232, 0.253, 5.817], [8.362, 5.205, 10.576], [1.463, 3.533, 13.464], [0.744, 7.982, 7.378], [3.233, 3.182, 7.587], [9.786, 8.64, 7.289], [1.096, 7.605, 8.906], [7.53, 5.58, 7.61], [8.826, 3.444, 6.396], [0.48, 1.343, 7.435], [0.002, 1.269, 5.875], [3.533, 9.895, 5.025], [2.175, 5.899, 10.47], [3.462, 3.5, 5.988], [7.404, 2.807, 5.924], [4.726, 8.61, 6.989], [8.807, 0.345, 8.436], [3.287, 2.171, 5.081], [4.892, 6.21, 13.951], [3.953, 1.818, 8.136], [3.816, 1.119, 12.351], [2.821, 0.724, 5.628], [2.017, 1.725, 16.346], [9.991, 2.781, 5.468], [9.727, 4.318, 10.768], [9.069, 2.975, 7.938], [4.446, 7.5, 13.01], [6.768, 6.92, 7.188], [9.789, 1.638, 8.495], [0.836, 6.633, 6.448], [3.343, 1.238, 13.9], [7.237, 9.408, 6.943], [4.876, 9.932, 10.766], [10.391, 1.886, 9.962], [0.581, 2.691, 12.391], [3.229, 7.18, 5.374], [1.272, 0.677, 5.114], [8.77, 8.739, 12.829], [7.108, 4.217, 10.896], [6.182, 8.38, 9.217], [1.11, 5.378, 20.017], [6.146, 1.696, 19.789], [0.933, 1.932, 19.807], [10.107, 5.419, 23.926], [2.05, 5.424, 23.965], [7.618, 3.676, 22.157], [2.292, 1.852, 18.263], [0.902, 0.169, 23.546], [6.596, 6.936, 18.781], [10.144, 3.668, 21.968], [2.051, 8.918, 23.965], [9.933, 1.709, 16.473], [4.852, 5.43, 23.907], [10.274, 0.103, 19.768], [3.482, 8.923, 22.43], [10.359, 3.695, 19.825], [2.5, 5.456, 18.434], [3.773, 8.908, 16.392], [4.853, 1.93, 23.908], [1.035, 8.897, 19.749], [10.144, 7.17, 21.969], [4.893, 7.175, 21.948], [8.768, 8.776, 16.415], [9.328, 5.425, 16.686], [8.735, 5.426, 22.453], [5.128, 3.549, 15.477], [8.734, 1.926, 22.452], [0.902, 7.171, 23.547], [7.62, 7.178, 22.157], [6.143, 0.178, 23.54], [4.852, 8.928, 23.904], [2.26, 8.846, 17.901], [0.904, 3.67, 23.547], [2.364, 0.17, 22.147], [4.892, 3.674, 21.952], [1.099, 8.882, 16.208], [8.931, 3.494, 18.261], [4.014, 5.414, 20.185], [6.144, 3.677, 23.54], [6.851, 1.934, 17.077], [3.551, 7.263, 18.494], [7.292, 5.428, 23.97], [3.718, 8.947, 20.39], [2.366, 3.674, 22.15], [10.107, 8.926, 23.924], [7.673, 8.85, 18.344], [6.187, 9.171, 19.787], [2.054, 1.92, 23.965], [9.059, 7.267, 18.361], [6.144, 7.178, 23.537], [6.586, 4.056, 18.989], [1.114, 6.969, 17.97], [4.977, 7.391, 19.863], [7.911, 5.476, 18.266], [9.02, 8.913, 20.286], [3.484, 1.923, 22.433], [7.295, 1.93, 23.975], [7.616, 0.18, 22.158], [4.884, 3.528, 19.852], [7.292, 8.929, 23.971], [3.482, 5.425, 22.432], [4.78, 0.111, 19.862], [2.364, 7.173, 22.145], [8.734, 8.929, 22.451], [8.98, 5.376, 20.17], [8.29, 3.489, 15.306], [6.602, 5.67, 16.425], [4.891, 0.176, 21.951], [10.112, 1.92, 23.921], [10.142, 0.166, 21.966], [10.438, 7.187, 19.829], [6.659, 2.26, 15.017], [8.972, 2.018, 20.345], [3.509, 3.568, 18.388], [9.902, 10.459, 14.61], [4.529, 8.899, 13.776], [3.678, 1.89, 20.334], [7.655, 2.02, 18.681], [5.225, 9.554, 15.505], [8.276, 9.276, 14.629], [10.171, 7.32, 16.53], [8.542, 0.264, 18.564], [10.068, 3.502, 16.339], [3.457, 0.16, 18.356], [6.233, 9.627, 17.151], [0.576, 3.835, 14.808], [7.157, 0.309, 14.676], [0.926, 3.857, 17.882], [0.829, 0.245, 15.752], [2.112, 0.251, 14.286], [8.532, 2.192, 11.774], [4.651, 0.948, 14.889], [2.799, 2.777, 13.918], [3.326, 5.542, 16.51], [6.653, 8.293, 14.924], [4.911, 5.326, 15.632], [8.116, 5.467, 15.111]]}, "structure_after_r2SCAN": {"cell_angstrom": [10.5, 10.5, 29.0], "elements": "Si O O O O O Si O O O O O Si Si O Si O O O Si O O O Si O Si Si Si O O Si Si O Si Si Si O O O Si Si O Si O O Si O O O O O Si O Si O O O O Si O Si O Si O O O O O O O O O O O O O O O Hf Hf O O O O O Hf Hf Hf Hf O O O O O O O Hf O Hf Hf O Hf O Hf Hf O O O O O Hf O O O O O O Hf O O O Hf O O Hf Hf O Hf O O Hf O Hf Hf O Hf O O O O O O Hf Hf O O O O O Nb Nb Nb Mg O Nb O O O O O Nb O O O O O O Nb Mg", "tags": "1101111100111111100001001000011101100010000010000010101010100010111001111112221212212121112122112122222122211121121221121211111222122122111222111111111111111111111111111", "positions_angstrom": [[9.95, 2.806, 11.221], [1.785, 5.056, 12.857], [5.498, 1.942, 7.594], [0.331, 7.13, 12.045], [6.478, 3.086, 13.148], [3.632, 7.937, 9.617], [2.514, 6.868, 9.193], [0.866, 0.198, 17.895], [8.62, 5.064, 6.495], [3.021, 6.167, 7.801], [6.049, 1.775, 10.945], [8.369, 6.357, 11.714], [4.995, 8.445, 10.305], [7.02, 2.836, 11.666], [2.845, 7.388, 12.559], [9.336, 7.274, 12.651], [5.304, 7.542, 11.614], [2.45, 4.68, 5.592], [6.457, 4.384, 7.823], [3.416, 8.642, 6.056], [3.221, 0.674, 7.234], [8.254, 5.834, 9.06], [1.993, 8.897, 6.852], [6.089, 3.212, 6.772], [9.258, 6.87, 14.237], [8.752, 9.887, 7.117], [2.376, 6.126, 6.286], [6.188, 8.374, 7.606], [5.011, 3.895, 5.769], [3.782, 1.606, 9.704], [1.756, 6.377, 11.958], [4.623, 1.021, 10.967], [9.232, 0.253, 5.817], [8.36, 5.223, 10.548], [1.448, 3.61, 13.424], [0.744, 7.982, 7.378], [3.233, 3.182, 7.587], [9.786, 8.64, 7.289], [1.094, 7.608, 8.906], [7.53, 5.58, 7.61], [8.826, 3.444, 6.396], [0.48, 1.343, 7.435], [0.002, 1.269, 5.875], [3.533, 9.895, 5.025], [2.196, 5.917, 10.461], [3.462, 3.5, 5.988], [7.404, 2.807, 5.924], [4.726, 8.61, 6.989], [8.807, 0.345, 8.436], [3.287, 2.171, 5.081], [4.845, 6.291, 13.906], [3.953, 1.818, 8.136], [3.817, 1.182, 12.334], [2.821, 0.724, 5.628], [1.911, 1.846, 16.287], [9.991, 2.781, 5.468], [9.73, 4.35, 10.748], [9.069, 2.975, 7.938], [4.394, 7.57, 12.965], [6.768, 6.92, 7.188], [9.789, 1.638, 8.495], [0.836, 6.633, 6.448], [3.314, 1.332, 13.862], [7.237, 9.408, 6.943], [4.84, 9.963, 10.745], [10.387, 1.895, 9.962], [0.591, 2.742, 12.362], [3.229, 7.18, 5.374], [1.272, 0.677, 5.114], [8.74, 8.79, 12.741], [7.11, 4.224, 10.83], [6.18, 8.405, 9.216], [1.095, 5.462, 19.968], [6.118, 1.772, 19.708], [0.904, 2.003, 19.738], [10.103, 5.495, 23.847], [2.046, 5.501, 23.886], [7.614, 3.753, 22.078], [2.255, 1.936, 18.19], [0.898, 0.246, 23.467], [6.577, 7.0, 18.725], [10.14, 3.745, 21.89], [2.047, 8.995, 23.886], [9.853, 1.764, 16.443], [4.847, 5.507, 23.828], [10.252, 0.171, 19.687], [3.478, 9.0, 22.352], [10.338, 3.777, 19.752], [2.481, 5.535, 18.384], [3.736, 8.979, 16.318], [4.849, 2.006, 23.83], [1.008, 8.97, 19.668], [10.14, 7.247, 21.89], [4.888, 7.252, 21.87], [8.726, 8.826, 16.317], [9.314, 5.48, 16.604], [8.731, 5.503, 22.374], [5.116, 3.629, 15.427], [8.73, 2.003, 22.374], [0.898, 7.248, 23.469], [7.616, 7.255, 22.079], [6.139, 0.255, 23.462], [4.847, 9.004, 23.826], [2.239, 8.918, 17.81], [0.899, 3.747, 23.469], [2.36, 0.247, 22.068], [4.888, 3.75, 21.873], [1.052, 8.969, 16.136], [8.903, 3.569, 18.188], [4.002, 5.49, 20.114], [6.14, 3.754, 23.461], [6.832, 1.973, 17.001], [3.515, 7.349, 18.446], [7.287, 5.505, 23.891], [3.701, 9.033, 20.318], [2.362, 3.75, 22.071], [10.103, 9.003, 23.846], [7.648, 8.913, 18.252], [6.153, 9.253, 19.678], [2.049, 1.996, 23.886], [9.035, 7.333, 18.267], [6.14, 7.255, 23.458], [6.573, 4.111, 18.905], [1.09, 7.034, 17.886], [4.957, 7.476, 19.787], [7.881, 5.547, 18.171], [9.004, 8.975, 20.213], [3.479, 2.0, 22.354], [7.29, 2.006, 23.896], [7.612, 0.256, 22.08], [4.868, 3.602, 19.774], [7.287, 9.006, 23.892], [3.478, 5.502, 22.354], [4.748, 0.192, 19.78], [2.359, 7.25, 22.067], [8.73, 9.006, 22.372], [8.962, 5.454, 20.09], [8.26, 3.554, 15.249], [6.594, 5.76, 16.353], [4.887, 0.253, 21.873], [10.107, 1.997, 23.842], [10.138, 0.243, 21.887], [10.412, 7.259, 19.742], [6.626, 2.323, 14.951], [8.942, 2.099, 20.267], [3.489, 3.64, 18.321], [9.842, 10.556, 14.546], [4.484, 8.978, 13.719], [3.658, 1.969, 20.261], [7.63, 2.093, 18.605], [5.189, 9.633, 15.422], [8.231, 9.337, 14.533], [10.153, 7.386, 16.426], [8.508, 0.325, 18.507], [10.036, 3.555, 16.283], [3.42, 0.244, 18.279], [6.207, 9.667, 17.057], [0.539, 3.888, 14.752], [7.093, 0.37, 14.594], [0.898, 3.936, 17.844], [0.767, 0.328, 15.685], [2.066, 0.361, 14.241], [8.537, 2.24, 11.774], [4.606, 1.036, 14.865], [2.799, 2.881, 13.878], [3.327, 5.624, 16.475], [6.621, 8.365, 14.826], [4.892, 5.404, 15.572], [8.105, 5.535, 15.022]]}, "run_times": ["melt and quench of 2 cells with the learned potential PET-MAD, 64 runs (169 atoms): 3,470 to 7,090 s each on 4 vCPUs (AMD EPYC, Intel Xeon).", "r²SCAN relaxation, 128 runs (169 atoms): 114 to 1,054 s each on 16 vCPUs (AMD EPYC, Intel Xeon).", "HSE06 single point, 4 runs (169 atoms): 475 to 845 s each on 16 vCPUs (AMD EPYC, Intel Xeon)."]}